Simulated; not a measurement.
{"formula": "In2GaAlS6", "space_group": "C2/c", "property": "electric field gradients and quadrupole couplings", "method": {"name": "r²SCAN", "program": "dft", "known_error": "In our tests on 74 crystals, 83 quadrupole couplings of various elements lay typically 10% from the measured ones, and within 25% four times in five, though small ones can be far off."}, "notes": ["The gradients are for atoms at rest. Vzz is the tensor's principal value of largest size. A coupling is the size of eQVzz/h, for the isotope's tabulated quadrupole moment Q (Stone, IAEA, INDC(NDS)-0833, 2021). A site's number counts its element's sites in the structure's order.", "Spin–orbit coupling is left out, which can move the gradients at and beside In. In our tests it moved some heavy elements' by next to nothing, and Bi's in Bi₂Se₃ by over half.", "The remaining notes are on the crystal's structure and ground state.", "The gap in r²SCAN is typically 20 to 30% too narrow, by our tests."], "structure": {"cell": {"a": 11.557, "b": 15.7, "c": 5.907, "beta": 120.49}, "sites": [["In", "8f", 0.1293, 0.0845, 0.0802], ["Ga", "4e", 0, 0.3202, 0.25], ["Al", "4e", 0, 0.6745, 0.25], ["S", "8f", 0.1105, 0.4083, 0.6078], ["S", "8f", 0.1298, 0.0774, 0.6438], ["S", "8f", 0.131, 0.2515, 0.1239]], "relaxed_in": "r²SCAN", "starting_structure": "a calculated one from the Alexandria database"}, "values": {"sites": {"In": {"Vzz_1e21_V_per_m2": 9.59, "asymmetry": 0.13, "isotope": "115In", "quadrupole_coupling_size_MHz": 179, "highest_NQR_line_MHz": 29.8}, "Ga": {"Vzz_1e21_V_per_m2": -2.64, "asymmetry": 0.22, "isotope": "69Ga", "quadrupole_coupling_size_MHz": 10.9, "highest_NQR_line_MHz": 5.5}, "Al": {"Vzz_1e21_V_per_m2": -0.68, "asymmetry": 0.33, "Vzz_axis": "along c", "isotope": "27Al", "quadrupole_coupling_size_MHz": 2.42, "highest_NQR_line_MHz": 0.712}, "S1": {"Vzz_1e21_V_per_m2": -8.55, "asymmetry": 0.75, "isotope": "33S", "quadrupole_coupling_size_MHz": 14.4, "highest_NQR_line_MHz": 7.82}, "S2": {"Vzz_1e21_V_per_m2": -5.19, "asymmetry": 0.28, "isotope": "33S", "quadrupole_coupling_size_MHz": 8.71, "highest_NQR_line_MHz": 4.41}, "S3": {"Vzz_1e21_V_per_m2": -8.38, "asymmetry": 0.67, "isotope": "33S", "quadrupole_coupling_size_MHz": 14.1, "highest_NQR_line_MHz": 7.54}}}, "ground_state": {"method": "r²SCAN", "program": "dft", "energy_above_hull_meV_per_atom": 56, "magnetic_order": "none"}, "notes_on_the_results": {"notes": ["By Löwdin's projections, Al's p orbital along the axis of Vzz holds 0.50 electrons, and the two across it 0.52 each on average. These counts move charge from anions to cations, so they compare only between sites with like neighbours, and to about 0.03 electron. In our tests an imbalance of under 0.2 electron followed the gradient poorly."]}, "run_times": {"this_property": ["r²SCAN single point with electric field gradients (20 atoms, 96 k-points): 9 s on 16 vCPUs (AMD EPYC).", "r²SCAN single point (20 atoms, 96 k-points): 15 s on 16 vCPUs (AMD EPYC).", "Together these used 6.4 vCPU-minutes."]}}